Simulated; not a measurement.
{"material": "P2₁/m NbSe₃(001) on R3m NiS(11-20)", "family": "joints between two conductors", "design": {"substrate": "NiS", "film": "NbSe3", "fit": 1}, "method": "One abrupt interface between two stoichiometric slabs in vacuum, at 0 K, with the film strained to the substrate. Indices are on the axes of each space group's standard setting. Each crystal was relaxed beforehand in r²SCAN+rVV10 in VASP. The learned potential PET-MAD ranked its faces and endings, and with D3 chose the arrangement, and but for magnetic metals and some other magnets set the film's thinning and inner displacements and each slab's far face, which DFT holds as they are. r²SCAN+rVV10 in our DFT code (PAW, 480 eV, dipole correction) relaxed up to 6 Å on each side of the interface, and the same atoms of each slab alone, for up to three pairs of endings. The values are those of the pair whose joined cell has the lowest energy in that DFT, once their unlike far faces are allowed for. The joined cells have the same atoms, and what one far face costs more than another is taken from single points of the same method, on slabs as wide as one repeat of the ending, which have those far faces, as the potential relaxed them, under the same top.", "check_against_measurements": {"summary": "The works were compared with published values for 30 pairs. The 6 pairs of solid elements, whose values rest on estimated surface energies, were 0.27 J/m² off (root mean square), but the 24 of a metal on a carbide, nitride or boride, mostly measured as liquid drops and then raised by 28% (the median by which the solid metals' calculated surface energies exceed their liquids' measured surface tensions), were 1.3 J/m² too high on average, and their differences hardly beat predicting none (1.15 against 1.26 J/m²). The work functions of 41 faces, nearly all of elements, were 0.31 eV off, and 0.11 eV too low on average. Works between other compounds, and the distance, are unchecked. About a fifth of the library was added after this comparison: most of its magnets, ordered alloys and semimetals, every crystal of over 24 atoms, and those with Pr, Nd or a noble gas.", "properties": {"work of separation": {"bar": "missed, with an error in a change of 1.18 J/m², against a bar of 0.45 and 1.44 for predicting no change", "least_change_taken_as_resolved": "1.45 J/m²"}, "contact potential": {"bar": "missed, with an error in a change of 0.41 eV, against a bar of 0.30 and 0.82 for predicting no change", "least_change_taken_as_resolved": "0.45 eV"}}}, "warnings": ["Nothing tests how far the two crystals would react in time, or whether this interface could be grown. Other faces, endings or oxygen contents can give very different values."], "caution": "Some of these results are doubtful; see the notes after them.", "substrate": {"formula": "NiS", "space_group": "R3m", "lattice_lengths_A": [9.471, 9.471, 3.118], "face": "(11-20)", "cells_in_the_ending": 1, "outer_planes_before_relaxing": "S, Ni at 0.3 Å, NiS at 1.6 Å, Ni at 2.8 Å", "on_the_relaxed_bare_face": "each element's outermost atom lies at a depth of 0.0 Å for S and 0.6 Å for Ni", "bare_work_function_eV": 5.51}, "film": {"formula": "NbSe3", "space_group": "P2_1/m", "lattice_lengths_A": [10.082, 3.496, 15.575], "face": "(001)", "cells_in_the_ending": 1, "outer_planes_before_relaxing": "Se, Se₂ at 0.5 Å, Nb at 1.0 Å, Nb at 2.3 Å", "on_the_relaxed_bare_face": "each element's outermost atom lies at a depth of 0.0 Å for Se and 1.4 Å for Nb", "note": "The lattice lengths are the unstrained crystal's, and the bare levels the strained film's.", "bare_work_function_eV": 5.34}, "fit": "2 cells of NbSe₃(001) on 4 of NiS(11-20), with [010] along [1-10-4], in 68.2 Å² and 120 atoms; the film is strained by +1.8% and −5.0% in the plane and +1.5% along its normal", "values": {"work_of_separation_J_per_m2": 0.43, "shortest_distance_across_A": 2.48, "contact_potential_eV": -0.17}, "standard_errors": {}, "definitions": {"work_of_separation_J_per_m2": "The energy to part the interface into two relaxed slabs, with the film still strained.", "shortest_distance_across_A": "The shortest distance between an atom of the substrate and one of the film.", "contact_potential_eV": "The film's work function less the substrate's, on the bare faces that join."}, "search": ["the learned potential PET-MAD, with D3's dispersion, relaxed 96 placings of 6 pairs of endings, and has a work of separation of 0.55 J/m² for this one", "NiS ends, before relaxing and in one cell of its face, in S, Ni at 0.3 Å, NiS at 1.6 Å, Ni at 2.8 Å", "NbSe₃ ends, before relaxing and in one cell of its face, in Se, Se₂ at 0.5 Å, Nb at 1.0 Å, Nb at 2.3 Å"], "other_endings": ["in the same DFT with NbSe₃ ending in Se₃, Nb at 0.8 Å, Nb at 2.0 Å, Se₃ at 2.6 Å, which ranks 0.07 J/m² behind: contact potential −0.66 eV and work of separation 0.56 J/m², with a bare work function of 4.85 eV for NbSe₃ and Se–Ni nearest across (its joined cell's furthest atom, of Se, moved 1.24 Å; less sure, for a rearranged joined cell and a rearranged bare slab)", "in the same DFT with NiS ending in Ni, S at 0.3 Å, S at 1.9 Å, Ni at 2.2 Å and NbSe₃ ending in Se₃, Nb at 0.8 Å, Nb at 2.0 Å, Se₃ at 2.6 Å, which ranks 0.31 J/m² behind: contact potential −0.81 eV and work of separation 0.50 J/m², with a bare work function of 5.66 eV for NiS, a bare work function of 4.85 eV for NbSe₃ and Se–Ni nearest across (its joined cell's furthest atom, of Ni, moved 0.83 Å; less sure, for a rearranged bare slab)"], "bonding": "shortest distance across 2.48 Å (Se–S, the film's atom first); contacts within 1.17 times their covalent radii and 0.7 Å of both atoms' shortest: Se–S 1.5 per nm² at 2.48 Å, Se–Ni 1.5 per nm² at 2.53 Å", "structure": {"cell_A": [[-4.157, 5.468, 0.0], [-8.314, -5.468, 0.0], [0.0, 0.0, 43.2]], "symbols": "S Ni Ni S Ni S S Ni Ni S Ni S S Ni Ni S Ni S S Ni Ni S Ni S S Ni Ni S Ni S S Ni Ni S Ni S S Ni Ni S Ni S S Ni Ni S Ni S S Ni Ni S Ni S S Ni Ni S Ni S S Ni Ni S Ni S S Ni Ni S Ni S Se Se Se Nb Nb Se Se Se Se Se Se Nb Nb Se Se Se Se Se Se Nb Nb Se Se Se Se Se Se Nb Nb Se Se Se Se Se Se Nb Nb Se Se Se Se Se Se Nb Nb Se Se Se", "substrate_atoms": 72, "positions_from_the_learned_potential_A": [[-8.24, 0.68, 7.5], [-3.6, -0.76, 8.14], [-9.47, 1.38, 9.26], [-5.18, -1.93, 9.06], [-3.11, -0.67, 10.6], [-7.89, 0.95, 10.82], [-5.79, -1.81, 12.4], [-8.32, 2.01, 12.75], [-4.16, -1.29, 14.0], [-6.83, 0.89, 14.0], [-8.32, 2.01, 15.24], [-5.78, -1.82, 15.59], [-7.86, 0.91, 17.15], [-3.13, -0.69, 17.43], [-9.34, 1.4, 18.76], [-4.85, -1.87, 18.89], [-3.22, -0.69, 19.9], [-7.81, 0.95, 20.32], [-5.13, 0.68, 7.5], [-4.64, 4.71, 8.14], [-6.36, 1.38, 9.26], [-6.22, 3.53, 9.06], [-4.15, 4.8, 10.6], [-4.78, 0.95, 10.82], [-6.83, 3.65, 12.4], [-5.2, 2.01, 12.75], [-5.2, 4.17, 14.0], [-3.71, 0.89, 14.0], [-5.2, 2.01, 15.24], [-6.83, 3.65, 15.58], [-4.75, 0.93, 17.14], [-4.15, 4.76, 17.47], [-6.21, 1.44, 18.73], [-5.88, 3.62, 18.79], [-4.35, 4.76, 19.95], [-4.77, 0.8, 20.4], [-2.01, 0.68, 7.5], [-9.84, -0.76, 8.14], [-3.24, 1.38, 9.26], [-3.1, 3.53, 9.06], [-9.34, -0.67, 10.6], [-1.66, 0.95, 10.82], [-3.71, 3.65, 12.4], [-2.08, 2.01, 12.75], [-10.4, -1.29, 14.0], [-8.91, -4.57, 14.0], [-2.08, 2.01, 15.24], [-3.71, 3.65, 15.6], [-1.64, 0.92, 17.15], [-9.39, -0.71, 17.5], [-3.14, 1.44, 18.71], [-2.78, 3.61, 18.88], [-9.36, -0.77, 20.0], [-1.65, 0.92, 20.29], [-11.36, 0.68, 7.5], [-6.72, -0.76, 8.14], [-8.43, -4.09, 9.26], [-8.3, -1.93, 9.06], [-6.23, -0.67, 10.6], [-11.01, 0.95, 10.82], [-8.91, -1.81, 12.4], [-7.28, -3.45, 12.75], [-7.28, -1.29, 14.0], [-9.95, 0.89, 14.0], [-7.28, -3.45, 15.24], [-8.91, -1.81, 15.6], [-10.98, 0.93, 17.17], [-6.21, -0.72, 17.44], [-8.33, -4.04, 18.73], [-7.93, -1.87, 18.75], [-6.39, -0.68, 19.89], [-10.97, 0.72, 20.36], [-6.95, 1.28, 35.7], [-10.34, 0.94, 35.38], [-4.18, 3.32, 35.46], [-6.65, 3.63, 34.64], [-8.47, 0.2, 33.66], [-11.08, 0.41, 33.22], [-4.7, 2.96, 33.0], [-8.13, 2.6, 32.74], [-8.63, 0.09, 30.93], [-5.73, 2.22, 30.48], [-4.46, 5.23, 30.29], [-8.3, 2.47, 29.85], [-4.14, 3.3, 28.52], [-7.95, 0.56, 28.09], [-11.9, 0.36, 28.07], [-6.65, 3.57, 27.75], [-4.12, 3.31, 25.8], [-7.16, 1.04, 25.42], [-6.94, -4.49, 25.45], [-6.61, 3.57, 24.97], [-10.82, -1.04, 23.85], [-6.32, 1.62, 23.23], [-4.99, 4.71, 23.0], [-6.52, -4.14, 22.69], [-4.88, -1.45, 35.7], [-8.26, -1.8, 35.38], [-2.1, 0.59, 35.46], [-4.57, 0.9, 34.64], [-6.4, -2.53, 33.66], [-9.01, -2.32, 33.22], [-2.62, 0.22, 33.0], [-6.06, -0.13, 32.74], [-6.55, -2.65, 30.93], [-3.65, -0.52, 30.48], [-2.38, 2.49, 30.29], [-6.22, -0.27, 29.85], [-2.06, 0.56, 28.52], [-5.87, -2.18, 28.09], [-9.83, -2.38, 28.07], [-4.58, 0.83, 27.75], [-2.04, 0.57, 25.77], [-5.06, -1.69, 25.41], [-9.02, -1.81, 25.52], [-4.55, 0.84, 24.99], [-8.85, -3.7, 23.8], [-4.21, -1.1, 23.19], [-3.03, 1.98, 23.07], [-8.85, -1.56, 22.29]], "relaxed_positions_A": [[-8.24, 0.68, 7.5], [-3.6, -0.76, 8.14], [-9.47, 1.38, 9.26], [-5.18, -1.93, 9.06], [-3.11, -0.67, 10.6], [-7.89, 0.95, 10.82], [-5.79, -1.81, 12.4], [-8.32, 2.01, 12.75], [-4.16, -1.29, 14.0], [-6.83, 0.89, 14.0], [-8.32, 2.01, 15.24], [-5.78, -1.81, 15.58], [-7.87, 0.91, 17.14], [-3.14, -0.69, 17.44], [-9.34, 1.41, 18.73], [-4.85, -1.86, 18.88], [-3.23, -0.67, 19.91], [-7.82, 0.96, 20.32], [-5.13, 0.68, 7.5], [-4.64, 4.71, 8.14], [-6.36, 1.38, 9.26], [-6.22, 3.53, 9.06], [-4.15, 4.8, 10.6], [-4.78, 0.95, 10.82], [-6.83, 3.65, 12.4], [-5.2, 2.01, 12.75], [-5.2, 4.17, 14.0], [-3.71, 0.89, 14.0], [-5.2, 2.01, 15.24], [-6.83, 3.66, 15.58], [-4.75, 0.93, 17.14], [-4.15, 4.77, 17.47], [-6.24, 1.44, 18.7], [-5.89, 3.63, 18.82], [-4.33, 4.78, 19.93], [-4.77, 0.85, 20.38], [-2.01, 0.68, 7.5], [-9.84, -0.76, 8.14], [-3.24, 1.38, 9.26], [-3.1, 3.53, 9.06], [-9.34, -0.67, 10.6], [-1.66, 0.95, 10.82], [-3.71, 3.65, 12.4], [-2.08, 2.01, 12.75], [-10.4, -1.29, 14.0], [-8.91, -4.57, 14.0], [-2.08, 2.01, 15.24], [-3.71, 3.66, 15.59], [-1.65, 0.91, 17.13], [-9.38, -0.7, 17.5], [-3.14, 1.43, 18.69], [-2.78, 3.61, 18.89], [-9.39, -0.73, 19.99], [-1.65, 0.91, 20.32], [-11.36, 0.68, 7.5], [-6.72, -0.76, 8.14], [-8.43, -4.09, 9.26], [-8.3, -1.93, 9.06], [-6.23, -0.67, 10.6], [-11.01, 0.95, 10.82], [-8.91, -1.81, 12.4], [-7.28, -3.45, 12.75], [-7.28, -1.29, 14.0], [-9.95, 0.89, 14.0], [-7.28, -3.45, 15.24], [-8.91, -1.81, 15.6], [-10.98, 0.94, 17.18], [-6.23, -0.7, 17.44], [-8.35, -4.02, 18.71], [-7.94, -1.85, 18.79], [-6.37, -0.67, 19.89], [-10.98, 0.78, 20.37], [-6.96, 1.3, 35.75], [-10.35, 0.95, 35.43], [-4.19, 3.34, 35.51], [-6.66, 3.65, 34.69], [-8.49, 0.22, 33.71], [-11.09, 0.43, 33.28], [-4.71, 2.97, 33.05], [-8.14, 2.62, 32.79], [-8.64, 0.1, 30.98], [-5.74, 2.23, 30.53], [-4.47, 5.24, 30.35], [-8.31, 2.48, 29.91], [-4.15, 3.31, 28.57], [-7.96, 0.57, 28.14], [-11.91, 0.37, 28.12], [-6.66, 3.58, 27.81], [-4.13, 3.33, 25.84], [-7.17, 1.06, 25.47], [-6.97, -4.49, 25.51], [-6.63, 3.58, 25.01], [-10.84, -1.01, 23.88], [-6.33, 1.65, 23.26], [-5.01, 4.75, 23.04], [-6.49, -4.09, 22.75], [-4.89, -1.44, 35.75], [-8.28, -1.78, 35.43], [-2.11, 0.61, 35.51], [-4.58, 0.92, 34.69], [-6.41, -2.51, 33.71], [-9.02, -2.31, 33.28], [-2.64, 0.24, 33.05], [-6.07, -0.12, 32.79], [-6.56, -2.63, 30.98], [-3.66, -0.5, 30.53], [-2.39, 2.51, 30.35], [-6.23, -0.25, 29.91], [-2.07, 0.58, 28.57], [-5.88, -2.16, 28.14], [-9.84, -2.36, 28.12], [-4.59, 0.85, 27.81], [-2.05, 0.59, 25.82], [-5.06, -1.67, 25.48], [-9.05, -1.8, 25.57], [-4.56, 0.86, 25.03], [-8.85, -3.69, 23.83], [-4.24, -1.07, 23.23], [-3.04, 2.0, 23.1], [-8.86, -1.52, 22.34]], "largest_force_eV_per_A": 0.013}, "notes_on_the_results": {"warnings": ["The comparison with measurements ranked the pairs of endings by their works of separation less the learned potential's costs of cutting their faces, and wasn't repeated with this ranking."]}, "run_times": ["structure search with the learned potential PET-MAD and D3 (120 atoms): 300 s on 16 vCPUs (AMD EPYC).", "r²SCAN+rVV10 relaxation of a slab in our DFT code, 7 runs (48 to 120 atoms): 34 to 746 s each on 16 vCPUs (Intel Xeon).", "r²SCAN+rVV10 single point of a slab in our DFT code, 7 runs (48 to 120 atoms): 80 to 574 s each on 16 vCPUs (AMD EPYC, Intel Xeon).", "r²SCAN+rVV10 single points of two or three slabs that differ in their far faces, for the ranking, in our DFT code, 2 runs (18 to 48 atoms): 62 to 154 s each on 16 vCPUs (Intel Xeon)."]}